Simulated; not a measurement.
{"subject": "Segregation of Ru to the coincidence interface of Rh(111) with Ti-terminated TiN(111)", "series": ["Guests at the coincidence interface of Rh(111) with Ti-terminated TiN(111), in which the guest changes", "Ru at the interfaces of Rh (fcc), in which the other material or the faces that meet changes"], "method": "Plane-wave PAW r²SCAN, at a cutoff of 510 eV, with no spin–orbit coupling, zero-point energy or entropy. The periodic cell has 187 sites and one guest for every 1.00 nm² of the interface, 10.7 Å from its images. Its size is fixed, and its second interface, whose atoms are held, is 13.2 Å away across the Rh. The learned potential PET-MAD proposed forms at the interface from 27 starts. r²SCAN relaxed 7 of those forms, mostly the likeliest to be lowest. The perfect crystal, in a cell of 108 sites, was searched likewise. The starts had the guest both on sites and in holes, and an atom that it replaces goes to the perfect crystal. A guest beside a vacancy wasn't tried, and a large one may lie lower there. Nor was it tried on the sites of the TiN or inside that, where it may lie lower. Relaxations ran to 0.015 eV/Å, looser than the program's default, on 4 k-points with a Gaussian smearing of 0.25 eV. Each energy is a single point on 25 k-points, at a smearing of 0.15 eV, with a search for lower electronic states, extrapolated to no smearing. In those the program solves a few k-points and interpolates to the rest, which isn't its default, and the search's trials take a coarser mesh. The other cells' meshes are about as dense. The other methods are such single points on r²SCAN's lowest structures, scaled to their own volume of Rh: PBEsol (480 eV, lengths × 0.9943) and RPBE (480 eV, lengths × 1.0142). Neighbours are an element's atoms up to 1.25 times as far as its nearest. A segregation energy is a form's energy less that of the guest's lowest form in the perfect crystal, so a negative one means that the interface binds it. Whether the guest would dissolve or precipitate isn't tested.", "known_errors": "In our tests on 6 cases at interfaces, twice the area moved the lowest segregation energy by 0.04 eV on average (8% of the mean size, and at most 0.11 eV), and the change in the work of separation by 0.07 eV on average (8% of the mean size, and at most 0.18 eV). Harder searches on other potentials found a form over 0.05 eV lower, in the bulk or at the interface, in none of 20 random cases, and on the faces in 4 of 20. None of those tests had a compound wire or SiO2. ", "lab_check": "Too few measurements could be compared to pass or fail our segregation energies at interfaces. Against the only one, a loosely measured enthalpy at Al's interface with Al₂O₃, r²SCAN bound the guest too weakly, by 57% of the measured size.", "clean_interface": {"method": "r²SCAN", "surface_cells_of_wire_and_partner": [16, 13], "angle_between_their_shortest_lattice_vectors_deg": 13.9, "wire_strain_percent": 0, "partner_principal_strains_percent": [-0.4, -0.4], "wire_thickness_A": 13.2, "partner_thickness_A": 9.4, "wire_atoms_in_a_full_layer": 16, "wire_atoms_added_at_the_interface": 0, "wires_outer_layers": [{"atoms": 16, "spacing_from_the_partners_first_layer_A": 2.15}], "pairs_across_the_interface": {"Rh-N": {"shortest_A": 3.32}, "Rh-Ti": {"shortest_A": 2.34, "within_3.62_A": {"pairs_per_nm2": 54.0, "mean_A": 2.91}}}, "work_of_separation_J_m2": 5.56, "work_of_parting_one_layer_within_the_wire_J_m2": 3.4, "found_by": "learned potentials' searches over translations and the number of the wire's atoms, with the lowest forms relaxed in r²SCAN. The orientation and termination were chosen, and the interface was kept sharp."}, "in_the_perfect_crystal": [{"form": "in place of Rh", "r²SCAN": {"site_without_the_guest": {"neighbours": "12 Rh at a mean 2.69 Å", "Voronoi_volume_A3": 13.7}, "guest_to_neighbours_A": {"Rh": [2.67, 2.67, 2.67, 2.67, 2.67, 2.67, 2.67, 2.67, 2.67, 2.67, 2.67, 2.67]}, "guest_Voronoi_volume_A3": 13.5, "largest_move_of_the_host_A": 0.01, "guest_Bader_charge_e": 0.25, "guest_Hirshfeld_moment_muB": 0.0}, "PBEsol": {"guest_Hirshfeld_moment_muB": 0.0}, "RPBE": {"guest_Hirshfeld_moment_muB": 0.0}}], "at_the_interface": [{"form": "in place of Rh, 3.4 Å from the plane (the tightest site)", "such_places_per_nm2": 1.0, "r²SCAN": {"site_without_the_guest": {"neighbours": "12 Rh at a mean 2.68 Å", "Voronoi_volume_A3": 13.7}, "guest_to_neighbours_A": {"Rh": [2.63, 2.63, 2.63, 2.67, 2.67, 2.67, 2.68, 2.68, 2.68, 2.7, 2.7, 2.7]}, "guest_Voronoi_volume_A3": 13.5, "largest_move_of_the_host_A": 0.02, "guest_Bader_charge_e": 0.22, "guest_Hirshfeld_moment_muB": 0.0, "segregation_energy_eV": 0.1}, "PBEsol": {"guest_Hirshfeld_moment_muB": 0.0}, "RPBE": {"guest_Hirshfeld_moment_muB": 0.0}}, {"form": "in place of Rh, 3.3 Å from the plane", "such_places_per_nm2": 3.0, "r²SCAN": {"site_without_the_guest": {"neighbours": "12 Rh at a mean 2.71 Å", "Voronoi_volume_A3": 14.0}, "guest_to_neighbours_A": {"Rh": [2.64, 2.65, 2.66, 2.66, 2.66, 2.66, 2.67, 2.68, 2.71, 2.72, 2.77, 2.79]}, "guest_Voronoi_volume_A3": 13.8, "largest_move_of_the_host_A": 0.02, "guest_Bader_charge_e": 0.22, "guest_Hirshfeld_moment_muB": 0.0, "segregation_energy_eV": 0.11}}, {"form": "in place of Rh, 3.3 Å from the plane", "such_places_per_nm2": 3.0, "r²SCAN": {"site_without_the_guest": {"neighbours": "12 Rh at a mean 2.71 Å", "Voronoi_volume_A3": 14.0}, "guest_to_neighbours_A": {"Rh": [2.64, 2.66, 2.66, 2.67, 2.67, 2.67, 2.68, 2.7, 2.71, 2.72, 2.75, 2.77]}, "guest_Voronoi_volume_A3": 13.8, "largest_move_of_the_host_A": 0.02, "guest_Bader_charge_e": 0.22, "guest_Hirshfeld_moment_muB": 0.0, "segregation_energy_eV": 0.11}}, {"form": "in place of Rh, 3.4 Å from the plane", "such_places_per_nm2": 3.0, "r²SCAN": {"site_without_the_guest": {"neighbours": "12 Rh at a mean 2.70 Å", "Voronoi_volume_A3": 13.9}, "guest_to_neighbours_A": {"Rh": [2.63, 2.64, 2.65, 2.65, 2.66, 2.66, 2.67, 2.68, 2.7, 2.7, 2.76, 2.79]}, "guest_Voronoi_volume_A3": 13.6, "largest_move_of_the_host_A": 0.02, "guest_Bader_charge_e": 0.22, "guest_Hirshfeld_moment_muB": 0.0, "segregation_energy_eV": 0.11}}, {"form": "in place of Rh, 3.3 Å from the plane", "such_places_per_nm2": 3.0, "r²SCAN": {"site_without_the_guest": {"neighbours": "12 Rh at a mean 2.70 Å", "Voronoi_volume_A3": 13.9}, "guest_to_neighbours_A": {"Rh": [2.64, 2.64, 2.65, 2.65, 2.66, 2.66, 2.66, 2.68, 2.69, 2.73, 2.77, 2.79]}, "guest_Voronoi_volume_A3": 13.7, "largest_move_of_the_host_A": 0.02, "guest_Bader_charge_e": 0.23, "guest_Hirshfeld_moment_muB": 0.0, "segregation_energy_eV": 0.11}}, {"form": "in place of Rh, 3.3 Å from the plane", "such_places_per_nm2": 3.0, "r²SCAN": {"site_without_the_guest": {"neighbours": "12 Rh at a mean 2.70 Å", "Voronoi_volume_A3": 13.9}, "guest_to_neighbours_A": {"Rh": [2.62, 2.65, 2.66, 2.66, 2.67, 2.67, 2.67, 2.69, 2.7, 2.71, 2.74, 2.75]}, "guest_Voronoi_volume_A3": 13.6, "largest_move_of_the_host_A": 0.02, "guest_Bader_charge_e": 0.22, "guest_Hirshfeld_moment_muB": 0.0, "segregation_energy_eV": 0.12}}, {"form": "in place of Rh, 1.1 Å from the plane (the roomiest site)", "such_places_per_nm2": 3.0, "r²SCAN": {"site_without_the_guest": {"neighbours": "2 Ti at a mean 2.62 Å, 9 Rh at a mean 2.71 Å and 2 N at a mean 3.71 Å", "Voronoi_volume_A3": 14.2}, "guest_to_neighbours_A": {"Ti": [2.5, 2.85], "Rh": [2.59, 2.65, 2.67, 2.68, 2.68, 2.69, 2.7, 2.7, 2.78]}, "guest_Voronoi_volume_A3": 14.0, "largest_move_of_the_host_A": 0.03, "guest_Bader_charge_e": -0.29, "guest_Hirshfeld_moment_muB": 0.0, "segregation_energy_eV": 0.34}}], "lowest_form": {"segregation_energy_eV": {"r²SCAN": 0.1, "PBEsol": 0.07, "RPBE": 0.08}, "agreement": "The methods agree on the sign. In r²SCAN, PBEsol and RPBE the guest prefers the bulk. They span 0.03 eV, or 30% of the largest."}, "cohesion": {"method": "The cell is parted between its two materials by 13 Å of vacuum, with a dipole correction, and relaxed. The change in the work of separation is the guest's energy on the faces less that in its lowest form at the interface (Rice and Wang's measure), so a positive one strengthens it and a negative one embrittles it. This is ideal brittle parting, with no plasticity, and it matters only as far as the guest gathers there. r²SCAN relaxed 4 of the potential's forms on the faces. The two materials stay joined at the cell's second interface.", "lab_check": "This sort missed its lab check, of the sign of a guest's effect on adhesion. With the guest in the lowest form that counted on either face, r²SCAN (in some cases r²SCAN+rVV10) had the right sign in 12 of 13 cases where it lowers a measured adhesion, and in 6 of 11 where it raises one (3 of 11 before we found values on oxides' faces unsound, and stopped counting them). With the guest kept on the wire's face those were 9 of 13 and 9 of 11. Most of the measurements are loose, and a bare face can be far more reactive than a real one.", "doubts": ["Some of these results are doubtful; see the notes after them."], "with_the_guest_on_the_face_of_the_wire": {"form": "in place of Rh, 2.1 Å beneath the outermost plane of the face of Rh", "r²SCAN": {"site_without_the_guest": {"neighbours": "12 Rh at a mean 2.68 Å", "Voronoi_volume_A3": 13.6}, "guest_to_neighbours_A": {"Rh": [2.62, 2.62, 2.62, 2.67, 2.67, 2.67, 2.67, 2.67, 2.67, 2.68, 2.68, 2.68]}, "guest_Voronoi_volume_A3": 13.3, "largest_move_of_the_host_A": 0.02, "guest_Bader_charge_e": 0.3, "guest_Hirshfeld_moment_muB": 0.04, "change_in_work_function_eV": -0.01, "segregation_energy_eV": -0.11}, "PBEsol": {"guest_Hirshfeld_moment_muB": 0.0}, "RPBE": {"guest_Hirshfeld_moment_muB": 0.0}, "change_in_work_of_separation_eV_per_guest": {"r²SCAN": -0.21, "PBEsol": -0.18, "RPBE": -0.18}}, "with_the_guest_on_the_face_of_the_other_material": {"form": "added, 1.8 Å beyond the outermost plane of the face of TiN", "r²SCAN": {"guest_to_neighbours_A": {"Ti": [2.39, 2.39, 2.39]}, "largest_move_of_the_host_A": 0.09, "guest_Bader_charge_e": -1.21, "guest_Hirshfeld_moment_muB": 0.15, "change_in_work_function_eV": -0.21}, "PBEsol": {"guest_Hirshfeld_moment_muB": 0.06}, "RPBE": {"guest_Hirshfeld_moment_muB": 0.1}}, "notes_on_the_results": {"doubts": ["In r²SCAN, PBEsol and RPBE, on the faces, the cell without the guest is magnetic, and the guest can change its moments.", "The clean Rh parts more easily within itself, so this isn't where the joint would break, and its own atoms may also gain by staying on the other face."]}}, "structure": {"about": "The lowest form at the interface, relaxed in r²SCAN, in Å, from the guest outwards. The interface is normal to z.", "cell": [[10.749, 0.0, 0.0], [-5.375, 9.309, 0.0], [5.375, -3.103, 22.64]], "atoms": "Ru 0.00 0.00 0.00; Rh 1.35 0.77 -2.13; Rh -0.01 -1.55 -2.13; Rh -1.34 0.78 -2.13; Rh -1.38 -2.29 0.04; Rh -1.30 2.34 0.04; Rh 2.67 -0.05 0.04; Rh 1.28 -0.84 2.20; Rh -1.36 -0.69 2.20; Rh 0.09 1.53 2.20; Rh -2.70 0.04 0.03; Rh 1.38 2.32 0.03; Rh 1.32 -2.35 0.03; Rh 0.02 3.11 -2.14; Rh 2.69 -1.57 -2.14; Rh -2.71 -1.54 -2.14; Rh -0.10 -3.10 2.32; Rh 2.74 1.46 2.32; Rh -2.64 1.64 2.32; Rh 0.01 1.56 -4.31; Rh 1.35 -0.79 -4.31; Rh -1.35 -0.77 -4.31; Rh -1.34 -3.88 -2.13; Rh -2.68 3.10 -2.13; Rh 4.03 0.77 -2.13; Rh 1.34 -3.89 -2.13; Rh -4.04 0.79 -2.13; Rh 2.70 3.10 -2.13; Rh 4.04 2.31 0.07; Rh -4.02 2.34 0.07; Rh -0.02 -4.65 0.08; Rh 4.03 -2.35 0.06; Rh -2.72 -3.02 2.33; Rh -1.26 3.87 2.33; Rh 3.98 -0.84 2.33; Rh -4.05 -0.70 2.33; Rh 2.63 -3.15 2.33; Rh 1.42 3.86 2.33; Ti -0.50 1.70 4.46; Ti 1.72 -0.42 4.46; Ti -1.22 -1.29 4.46; Rh 2.70 1.54 -4.32; Rh -2.69 1.57 -4.32; Rh -0.02 -3.11 -4.32; Rh 5.36 -0.02 0.07; Rh 2.71 -4.66 0.07; Ti 2.46 2.43 4.46; Ti -3.33 0.91 4.46; Ti 0.87 -3.35 4.46; N 1.21 1.22 5.60; N 0.45 -1.66 5.60; N -1.66 0.43 5.60; Rh 1.35 3.87 -4.32; Rh -4.03 -0.77 -4.32; Rh 2.68 -3.11 -4.32; Rh -1.34 3.89 -4.32; Rh -2.70 -3.11 -4.32; Rh 4.04 -0.79 -4.32; Rh 5.37 -1.55 -2.13; Rh 4.03 -3.89 -2.13; Rh -5.34 1.57 2.36; Rh -4.06 3.90 2.36; Ti -2.52 3.83 4.45; Ti 4.57 0.26 4.45; Ti -2.06 -4.10 4.45; Ti 3.76 -2.61 4.46; Rh 0.00 0.00 -6.46; Rh -5.37 3.10 -2.12; N -0.85 3.35 5.65; N 3.32 -0.95 5.65; N -2.48 -2.41 5.65; Rh 5.38 -3.10 2.36; Ti 0.00 0.00 6.81; Rh 1.38 2.30 -6.50; Rh 1.30 -2.35 -6.50; Rh -2.69 0.04 -6.50; Rh 2.71 -0.04 -6.49; Rh -1.33 2.36 -6.49; Rh -1.38 -2.33 -6.49; Rh -5.37 1.55 -4.32; Rh -4.03 3.88 -4.32; Rh 6.70 -2.31 0.06; Rh 5.40 -4.65 0.06; N 4.12 1.92 5.63; N -3.73 2.60 5.63; N -0.39 -4.53 5.63; N 2.51 -3.82 5.66; Ti 0.82 2.87 6.84; Ti 2.89 0.73 6.84; Ti 2.08 -2.15 6.83; Ti -2.08 2.13 6.84; Ti -2.90 -0.73 6.84; Ti -0.82 -2.87 6.84; Rh 5.38 -3.10 -4.33; Ti -5.38 3.10 4.48; Rh -4.03 2.35 -6.52; Rh 0.02 4.65 -6.53; Rh -4.04 -2.31 -6.53; Rh 4.02 -2.35 -6.53; Rh 6.72 -3.87 -2.13; Rh -6.72 3.84 2.36; Ti 6.61 -1.95 4.47; N -0.42 1.67 8.08; N 1.65 -0.48 8.08; N -1.24 -1.20 8.08; N 6.19 -0.26 5.66; N 5.37 -3.11 5.68; Rh -5.36 0.01 -6.53; Rh -2.71 4.66 -6.52; Ti 4.95 -1.44 6.85; Ti 3.72 3.59 6.85; Ti -4.97 1.42 6.85; Ti 1.25 -5.02 6.85; Ti 5.75 -4.75 4.47; N 2.47 2.39 8.09; N -3.32 0.94 8.09; Rh 1.36 0.68 -8.66; N 0.84 -3.35 8.09; Rh -1.28 0.84 -8.66; Rh -0.09 -1.53 -8.66; Rh -6.72 3.87 -4.32; Ti 4.14 -4.31 6.85; N 4.54 0.24 8.10; Rh 8.06 -4.64 0.07; N 3.72 -2.63 8.11; Rh 0.10 3.10 -8.77; Rh 2.63 -1.65 -8.77; Rh -2.74 -1.46 -8.77; Ti -1.66 0.47 9.34; Ti 1.23 1.20 9.34; Ti 0.42 -1.67 9.34; Rh -6.70 2.31 -6.52; Rh -5.40 4.64 -6.52; Rh -3.98 0.84 -8.79; Rh -2.64 3.15 -8.79; Ti -0.82 3.33 9.35; Ti -2.48 -2.38 9.35; Ti 3.30 -0.96 9.35; N -5.38 3.10 8.09; N 2.90 -5.50 8.10; Ti 4.12 1.91 9.33; Ti -3.72 2.61 9.33; Ti -0.40 -4.53 9.33; Ti 2.48 -3.84 9.35; Rh -1.31 5.41 -8.82; Ti 7.03 -3.57 6.85; Rh -5.41 -1.57 -8.82; N 0.00 0.00 10.51; N 6.61 -1.91 8.11; N 7.43 -5.23 5.66; Rh -5.38 3.10 -8.81; N 2.87 0.71 10.53; N -2.06 2.12 10.53; N -0.81 -2.85 10.53; N 0.84 2.85 10.54; N -2.90 -0.70 10.54; N 2.05 -2.16 10.54; N 5.79 -4.77 8.11; Ti 1.23 1.28 -10.91; Ti -1.73 0.42 -10.91; Ti 0.50 -1.71 -10.91; Rh -6.70 0.70 -8.79; Rh -4.11 5.44 -8.79; Ti 6.19 -0.24 9.35; Ti 5.37 -3.11 9.38; Rh -8.06 4.63 -6.53; Ti -0.87 3.34 -10.91; Ti 3.33 -0.92 -10.91; Ti -2.46 -2.43 -10.91; N 1.26 -5.03 10.55; N 4.92 -1.45 10.58; Ti -4.58 -0.27 -10.91; Ti -3.76 2.61 -10.92; N 5.76 1.42 10.55; N 4.16 -4.33 10.58; Rh -8.03 3.02 -8.79; Rh -6.79 5.45 -8.79; Ti -2.86 5.48 -10.91; N 8.69 -4.05 8.10; Ti 5.37 -3.11 -10.93; Ti -6.61 1.95 -10.92; Ti 7.45 -5.24 9.35; N 7.04 -3.54 10.58; Ti -5.76 4.75 -10.92; Rh -9.41 5.47 -8.82; Ti -8.69 4.09 -10.91; N 9.10 -5.71 10.55"}, "run_times": ["relaxations with the learned potential PET-MAD, which propose the guest's sites, 3 runs (108 to 187 atoms): 115 to 190 s each on 16 vCPUs (AMD EPYC).", "r²SCAN relaxation, 4 runs (108 to 109 atoms): 127 to 594 s each on 8 vCPUs (AMD EPYC).", "r²SCAN single point, with a search for lower electronic states, in the DFT code, 5 runs (108 to 187 atoms): 35 to 133 s each on one H200.", "r²SCAN single point, with a search for lower electronic states, in the DFT code, 7 runs (108 to 187 atoms): 445 to 2,467 s each on 16 vCPUs (AMD EPYC, Intel Xeon).", "PBEsol stresses of the perfect crystal, for its lattice, in the DFT code (1 atoms): 6 s on 16 vCPUs (AMD EPYC).", "PBEsol single point, with a search for lower electronic states, in the DFT code (108 atoms): 248 s on 16 vCPUs (AMD EPYC).", "PBEsol single point, with a search for lower electronic states, in the DFT code, 2 runs (108 to 188 atoms): 25 to 128 s each on one H100.", "RPBE stresses of the perfect crystal, for its lattice, in the DFT code (1 atoms): 5 s on 16 vCPUs (AMD EPYC).", "RPBE single point, with a search for lower electronic states, in the DFT code (108 atoms): 256 s on 16 vCPUs (AMD EPYC).", "RPBE single point, with a search for lower electronic states, in the DFT code, 4 runs (108 to 187 atoms): 24 to 78 s each on one H200.", "r²SCAN relaxation, 4 runs (187 atoms): 13 to 67 s each on one H200.", "r²SCAN relaxation, 8 runs (187 atoms): 245 to 702 s each on 16 vCPUs (AMD EPYC, Intel Xeon).", "r²SCAN single point, with a search for lower electronic states, in the DFT code, in which at least one calculation stopped for want of memory (187 atoms): 1,382 s on 16 vCPUs (AMD EPYC).", "PBEsol single point, with a search for lower electronic states, in the DFT code, 4 runs (187 atoms): 60 to 77 s each on one H200.", "r²SCAN relaxation (187 atoms): 62 s on one H100.", "r²SCAN relaxation, in which at least one calculation stopped for want of memory, 2 runs: 1,024 to 1,211 s each on 16 vCPUs (AMD EPYC, Intel Xeon).", "r²SCAN relaxation, 2 runs (188 atoms): 1,659 to 3,289 s each on 32 vCPUs (AMD EPYC, Intel Xeon).", "r²SCAN single point, with a search for lower electronic states, in the DFT code (188 atoms): 2,257 s on 32 vCPUs (Intel Xeon).", "RPBE single point, with a search for lower electronic states, in the DFT code (187 atoms): 60 s on one H100.", "RPBE single point, with a search for lower electronic states, in the DFT code (188 atoms): 3,139 s on 32 vCPUs (Intel Xeon)."]}